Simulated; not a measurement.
{"material": "amorphous SiO₂/largely crystalline HfO₂ with an oxide layer of 75% Ta and 25% Y", "family": "dipole layers between amorphous silica and largely crystalline hafnia", "design": {"dopant": "Ta", "codopant": "Y", "share": 25}, "added_cations_1e14_per_cm2": {"Ta": 5.44, "Y": 1.81}, "method": "Learned potentials made this structure. NEP89 quenched the two films, and PET-MAD relaxed them, and then, with every mass set to 25 u, melted the middle of the stack at 5000 K, held it at 3200 K for 4.5 ps, cooled it to 1400 K in 9 ps and then to 100 K, and relaxed it. r²SCAN at 500 eV (PAW, Γ point, dipole correction) then relaxed it for up to 12 steps, towards 0.12 eV/Å. Atoms tagged 0 stayed where the potentials put them, and those tagged 2 moved as one body. The undoped stacks' and crystalline oxides' values were calculated beforehand in the DFT code, with the same PAW files. A threshold shift is the vacuum step of a blank, which is the same stack with a layer of HfO₂, less this stack's.", "check_against_measurements": "This method missed its check: for six elements, differences between mean shifts were 0.32 V off, where 0.25 was allowed and predicting no change gives 0.44. That supports a large change's direction, and not its size. The other quantities are unchecked. Measured with Y alone, in other stacks: −0.14 V for 0.1 nm of its oxide, and −0.22 V for 0.7 nm (Zheng et al., IEEE Transactions on Electron Devices, 2022).", "limits": "There is no silicon channel, gate metal or fixed charge, and the layer was put at the interface by hand. The potentials have no explicit long-range electrostatics. PET-MAD's energies favour large dipoles more than r²SCAN's do, so it probably exaggerates differences between layers. The slab's free faces can set its gap. The melt's height is fixed by an assumed volume for each oxide, which the added thickness mostly repeats.", "note": "This is one small glass. Its step scatters from glass to glass by 0.6 to 1.2 V, depending on the layer, so only the mean of many is a prediction. A state's shares are as the DFT code divides it among the atoms, and another division would give other shares.", "zero_of_the_shifts": "The blank only adds HfO₂ to HfO₂, which should shift nothing, yet its vacuum step lies 0.26 ± 0.05 V from that of the stack with no layer, for an unknown cause. So the zero of these shifts is unsure by about that much, and those from the blank were mostly more negative than the measured ones. This layer's mean shift is negative from the blank and positive from the stack with no layer, so the calculation doesn't show which way it moves a threshold.", "threshold_shift_of_all_cells_V": {"mean": -0.207, "standard_error": 0.069, "cells": 126, "mean_from_the_stack_with_no_layer": 0.056}, "r2SCAN": {"vacuum_step_hafnia_less_silica_eV": -0.197, "slab_gap_eV": 3.665, "highest_filled_state_shares": {"Si": 0.0, "O": 0.96, "Hf": 0.04, "Ta": 0.0, "Y": 0.0}, "lowest_empty_state_shares": {"Si": 0.01, "O": 0.36, "Hf": 0.14, "Ta": 0.48, "Y": 0.01}, "threshold_shift_V": -1.176, "largest_force_left_eV_per_angstrom": 0.229, "dopants": {"Ta": {"effective_coordination_number": 4.94, "oxygen_bond_angstrom": 1.935, "share_of_its_oxygens_on_Si": 0.41, "share_of_its_oxygens_on_Hf": 0.45}, "Y": {"effective_coordination_number": 5.78, "oxygen_bond_angstrom": 2.31, "share_of_its_oxygens_on_Si": 0.45, "share_of_its_oxygens_on_Hf": 0.64}}, "Si_O_Si_bridges": 41, "oxygens_on_one_Si": 14, "O_O_bonds": 0}, "structure_from_the_learned_potentials": {"cell_angstrom": [10.5, 10.5, 30.0], "elements": "Si Si Si O Si O Si O O O O Si Si Si Si O O Si O Si Si O O Si O Si O O Si O O Si O Si O Si Si O Si Si Si O O O O O O O O Si O O O O Si O O O O O O O O O O O O O O O O O O Hf Hf O O O O O O O O O Hf O O O O O O O O Hf O O O Hf O Hf O O Hf O Hf Hf Hf O O O Hf O O Hf Hf O O Hf O O Hf Hf O O O Hf Hf O O Hf Hf O Hf O O O O Hf Hf O O Hf O O Ta Ta O O O O O O O O Ta O O O Ta O Y Ta O Ta Y O O O O O", "tags": "10111100011101110101110110100110100001000111000001010100100100000101011121111211211122212221211122121122112222222211222211212111121121211212122111111111111111111111111111", "positions_angstrom": [[1.41, 5.552, 13.971], [4.583, 10.281, 6.378], [5.75, 8.378, 10.881], [8.41, 10.304, 12.444], [7.774, 0.742, 13.579], [8.448, 3.831, 10.297], [7.96, 3.932, 8.764], [3.571, 0.845, 5.62], [2.392, 4.998, 7.882], [3.048, 3.475, 11.014], [5.74, 7.064, 9.887], [6.618, 7.278, 13.597], [2.43, 1.911, 6.137], [3.582, 0.113, 11.362], [4.507, 2.816, 10.789], [2.855, 0.72, 10.041], [4.439, 0.126, 7.981], [2.176, 4.844, 11.167], [9.932, 1.533, 7.636], [9.442, 4.787, 11.197], [8.496, 9.874, 10.894], [4.435, 9.352, 10.81], [4.771, 2.489, 9.159], [1.465, 10.394, 13.81], [5.712, 3.78, 11.245], [3.667, 1.329, 8.782], [0.215, 6.593, 13.753], [2.744, 3.464, 5.709], [8.448, 7.494, 6.935], [6.518, 0.214, 14.515], [2.565, 10.256, 12.565], [3.612, 7.319, 6.665], [2.383, 5.387, 12.677], [7.721, 10.218, 6.196], [0.664, 5.128, 6.016], [2.115, 6.365, 8.714], [6.062, 6.389, 8.403], [8.796, 4.399, 12.64], [2.249, 4.91, 6.257], [8.604, 1.15, 8.49], [9.87, 1.815, 6.032], [2.864, 5.892, 10.118], [9.677, 8.789, 10.614], [9.076, 6.278, 10.616], [9.361, 3.34, 5.695], [0.924, 1.578, 5.568], [7.606, 2.42, 8.305], [9.434, 7.773, 8.213], [8.337, 8.736, 5.894], [9.831, 7.434, 9.74], [4.711, 6.505, 7.543], [4.525, 1.441, 11.764], [7.852, 10.403, 7.809], [7.064, 9.239, 10.475], [9.651, 4.77, 6.439], [9.295, 4.494, 8.011], [0.784, 6.837, 9.481], [6.132, 10.405, 5.851], [3.072, 6.178, 5.609], [6.581, 5.756, 13.058], [4.128, 8.732, 6.079], [7.008, 7.414, 7.629], [8.808, 6.131, 6.104], [6.715, 4.896, 8.393], [2.352, 7.602, 7.675], [8.734, 6.539, 15.754], [8.712, 0.802, 5.453], [7.921, 3.56, 18.946], [2.51, 1.845, 7.764], [8.846, 0.71, 10.021], [5.741, 8.037, 12.463], [0.555, 4.518, 11.043], [8.734, 1.659, 24.474], [4.389, 5.563, 19.26], [7.157, 10.325, 20.708], [0.827, 5.035, 16.952], [6.211, 2.038, 16.446], [8.703, 3.41, 22.519], [2.646, 2.605, 19.078], [0.222, 3.215, 18.807], [1.049, 8.645, 24.547], [5.79, 8.809, 20.749], [8.527, 7.601, 18.429], [0.294, 5.207, 20.941], [4.858, 5.148, 23.003], [8.737, 8.652, 24.483], [8.701, 10.399, 22.527], [0.203, 8.348, 20.806], [5.978, 3.401, 22.707], [3.488, 1.652, 24.486], [8.706, 6.91, 22.518], [5.047, 1.822, 20.891], [0.733, 6.904, 22.718], [6.407, 3.334, 20.492], [8.799, 3.507, 15.812], [3.561, 7.356, 19.809], [3.489, 8.643, 24.474], [7.447, 6.901, 24.1], [6.167, 9.076, 17.185], [10.114, 5.156, 23.005], [3.343, 5.328, 17.484], [0.554, 7.858, 16.23], [7.442, 3.405, 24.1], [3.454, 6.881, 22.526], [10.065, 8.665, 18.952], [4.356, 1.485, 18.977], [10.114, 8.651, 23.016], [3.448, 10.404, 22.529], [3.449, 3.392, 22.52], [3.487, 5.139, 24.48], [10.114, 1.653, 23.012], [1.047, 1.654, 24.542], [1.044, 5.154, 24.538], [7.445, 10.403, 24.108], [4.953, 8.705, 18.944], [0.8, 2.119, 16.354], [0.726, 3.403, 22.721], [2.198, 10.399, 24.117], [6.298, 8.649, 24.531], [0.727, 10.401, 22.734], [9.25, 1.878, 19.328], [7.323, 0.066, 16.468], [6.293, 5.152, 24.529], [3.718, 1.044, 16.996], [8.734, 5.16, 24.47], [1.246, 3.456, 20.508], [7.257, 7.261, 16.928], [5.279, 3.392, 18.807], [8.847, 10.203, 19.608], [2.197, 6.895, 24.11], [1.68, 6.783, 20.714], [3.398, 10.099, 18.937], [4.857, 1.653, 23.009], [8.434, 1.413, 17.519], [6.295, 1.658, 24.533], [0.035, 1.807, 20.915], [7.705, 1.764, 20.714], [4.865, 8.647, 23.007], [2.007, 3.465, 17.303], [5.973, 10.402, 22.723], [6.031, 0.236, 19.029], [2.198, 3.399, 24.108], [5.979, 6.898, 22.709], [2.645, 5.008, 20.199], [9.617, 7.857, 14.743], [1.726, 6.657, 16.984], [2.436, 10.37, 15.16], [0.804, 10.023, 17.906], [6.553, 4.994, 16.714], [3.16, 8.247, 17.097], [5.595, 3.61, 14.173], [5.672, 6.856, 18.333], [5.475, 5.072, 20.887], [2.474, 6.115, 15.095], [6.843, 3.92, 12.749], [1.09, 7.124, 18.765], [8.113, 7.89, 13.543], [7.328, 2.087, 12.828], [7.427, 3.37, 17.061], [8.873, 1.139, 14.713], [4.613, 5.242, 15.475], [10.31, 2.54, 14.895], [0.84, 1.404, 13.705], [2.479, 9.991, 17.122], [4.523, 1.741, 15.012], [0.297, 9.315, 13.943], [5.952, 7.176, 15.08], [0.719, 4.099, 14.308], [3.352, 3.376, 15.759], [8.53, 9.074, 16.029]]}, "structure_after_r2SCAN": {"cell_angstrom": [10.5, 10.5, 30.0], "elements": "Si Si Si O Si O Si O O O O Si Si Si Si O O Si O Si Si O O Si O Si O O Si O O Si O Si O Si Si O Si Si Si O O O O O O O O Si O O O O Si O O O O O O O O O O O O O O O O O O Hf Hf O O O O O O O O O Hf O O O O O O O O Hf O O O Hf O Hf O O Hf O Hf Hf Hf O O O Hf O O Hf Hf O O Hf O O Hf Hf O O O Hf Hf O O Hf Hf O Hf O O O O Hf Hf O O Hf O O Ta Ta O O O O O O O O Ta O O O Ta O Y Ta O Ta Y O O O O O", "tags": "10111100011101110101110110100110100001000111000001010100100100000101011121111211211122212221211122121122112222222211222211212111121121211212122111111111111111111111111111", "positions_angstrom": [[1.961, 5.66, 13.892], [4.583, 10.281, 6.378], [6.023, 8.366, 10.868], [8.688, 10.242, 12.448], [8.245, 0.866, 13.518], [8.496, 3.931, 10.316], [7.96, 3.932, 8.764], [3.571, 0.845, 5.62], [2.392, 4.998, 7.882], [3.142, 3.455, 10.936], [5.856, 7.045, 9.904], [7.095, 7.253, 13.521], [2.43, 1.911, 6.137], [3.831, 0.083, 11.331], [4.623, 2.828, 10.777], [2.972, 0.65, 10.07], [4.439, 0.126, 7.981], [2.364, 4.868, 11.099], [9.932, 1.533, 7.636], [9.62, 4.884, 11.137], [8.714, 9.895, 10.883], [4.753, 9.378, 10.783], [4.771, 2.489, 9.159], [1.972, 10.464, 13.847], [5.832, 3.781, 11.229], [3.667, 1.329, 8.782], [0.799, 6.729, 13.638], [2.744, 3.464, 5.709], [8.448, 7.494, 6.935], [7.056, 0.433, 14.572], [2.921, 10.111, 12.548], [3.612, 7.319, 6.665], [2.803, 5.417, 12.538], [7.721, 10.218, 6.196], [0.664, 5.128, 6.016], [2.115, 6.365, 8.714], [6.062, 6.389, 8.403], [9.065, 4.516, 12.612], [2.249, 4.91, 6.257], [8.604, 1.15, 8.49], [9.87, 1.815, 6.032], [2.979, 5.943, 10.042], [9.936, 8.879, 10.544], [9.149, 6.358, 10.607], [9.361, 3.34, 5.695], [0.924, 1.578, 5.568], [7.606, 2.42, 8.305], [9.434, 7.773, 8.213], [8.337, 8.736, 5.894], [9.904, 7.496, 9.721], [4.711, 6.505, 7.543], [4.697, 1.457, 11.74], [7.852, 10.403, 7.809], [7.35, 9.169, 10.398], [9.651, 4.77, 6.439], [9.295, 4.494, 8.011], [0.812, 6.822, 9.479], [6.132, 10.405, 5.851], [3.072, 6.178, 5.609], [6.727, 5.711, 13.099], [4.128, 8.732, 6.079], [7.008, 7.414, 7.629], [8.808, 6.131, 6.104], [6.715, 4.896, 8.393], [2.352, 7.602, 7.675], [9.366, 6.562, 15.708], [8.712, 0.802, 5.453], [8.897, 3.714, 18.786], [2.51, 1.845, 7.764], [8.922, 0.76, 10.014], [6.175, 8.065, 12.447], [0.723, 4.604, 10.988], [9.768, 1.771, 24.316], [5.23, 5.551, 19.112], [7.978, 10.573, 20.537], [1.639, 5.058, 16.843], [6.674, 2.037, 16.685], [9.738, 3.522, 22.362], [3.748, 2.836, 18.978], [1.247, 3.248, 18.67], [2.083, 8.757, 24.39], [6.629, 9.003, 20.625], [9.218, 7.782, 18.3], [1.206, 5.267, 20.774], [5.892, 5.259, 22.846], [9.771, 8.763, 24.326], [9.735, 10.51, 22.37], [1.072, 8.458, 20.678], [7.012, 3.512, 22.55], [4.522, 1.764, 24.328], [9.74, 7.021, 22.361], [6.201, 1.833, 20.633], [1.768, 7.015, 22.561], [7.457, 3.493, 20.39], [9.382, 3.558, 15.767], [4.355, 7.439, 19.621], [4.523, 8.754, 24.316], [8.482, 7.012, 23.943], [6.712, 9.089, 17.059], [11.148, 5.267, 22.848], [4.15, 5.354, 17.333], [1.106, 7.829, 16.164], [8.476, 3.517, 23.942], [4.488, 6.993, 22.368], [10.827, 8.71, 18.856], [5.423, 1.686, 18.587], [11.148, 8.762, 22.859], [4.482, 10.516, 22.372], [4.483, 3.503, 22.363], [4.521, 5.25, 24.322], [11.148, 1.765, 22.855], [2.081, 1.765, 24.385], [2.078, 5.265, 24.38], [8.479, 10.514, 23.95], [5.733, 8.738, 18.891], [1.422, 2.218, 16.27], [1.76, 3.515, 22.564], [3.232, 10.51, 23.96], [7.332, 8.76, 24.374], [1.761, 10.512, 22.576], [10.235, 1.93, 19.138], [7.894, 0.143, 16.564], [7.327, 5.263, 24.372], [4.161, 1.354, 16.887], [9.768, 5.271, 24.313], [2.246, 3.537, 20.387], [7.904, 7.338, 16.835], [6.342, 3.596, 18.672], [9.72, 10.321, 19.475], [3.231, 7.006, 23.953], [2.535, 6.876, 20.549], [4.357, 10.273, 18.696], [5.891, 1.764, 22.852], [9.144, 1.503, 17.402], [7.329, 1.77, 24.375], [1.012, 1.898, 20.752], [8.769, 1.929, 20.55], [5.899, 8.758, 22.85], [2.833, 3.477, 17.157], [7.007, 10.514, 22.566], [7.054, 0.337, 18.72], [3.232, 3.511, 23.951], [7.014, 7.009, 22.552], [3.581, 5.133, 20.192], [10.132, 7.901, 14.654], [2.424, 6.736, 16.833], [3.069, 10.457, 15.102], [1.543, 10.133, 17.874], [7.19, 5.035, 16.559], [3.792, 8.334, 16.946], [6.243, 3.474, 14.145], [6.516, 6.901, 18.332], [6.382, 5.163, 20.74], [3.103, 6.216, 14.934], [7.19, 3.896, 12.582], [1.845, 7.171, 18.644], [8.64, 7.702, 13.395], [7.741, 2.083, 12.58], [8.056, 3.448, 17.065], [9.457, 1.327, 14.473], [5.303, 5.284, 15.253], [10.9, 2.657, 14.84], [1.47, 1.503, 13.666], [3.194, 10.1, 17.075], [5.044, 1.733, 14.895], [0.759, 9.454, 14.04], [6.561, 7.276, 15.048], [1.234, 4.23, 14.229], [3.956, 3.495, 15.443], [9.027, 9.135, 15.852]]}, "run_times": ["melt and quench of 2 cells with the learned potential PET-MAD, 64 runs (170 atoms): 2,291 to 6,774 s each on 4 vCPUs (AMD EPYC, Intel Xeon).", "r²SCAN relaxation, 128 runs (170 atoms): 118 to 1,296 s each on 16 vCPUs (AMD EPYC, Intel Xeon).", "HSE06 single point, 4 runs (170 atoms): 442 to 1,157 s each on 16 vCPUs (AMD EPYC)."]}